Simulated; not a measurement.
{"formula": "C6H15BaO13P3", "space_group": "P-1", "property": "spin–orbit splittings at the band edges", "method": {"name": "r²SCAN with spin–orbit coupling", "program": "dft", "known_error": "In our tests on 11 semiconductors with no atom heavier than tellurium, r²SCAN's split-off energies were typically 5% under the measured ones (in Carrier and Wei, arXiv:cond-mat/0403409), while its gaps are usually too narrow, and its spin splittings have had only one test against measurement (Sakano et al., arXiv:1205.3005)."}, "notes": ["The bands, and so the gap, were made self-consistent with spin–orbit coupling, with no atom moved.", "The crystal has an inversion, which with time reversal keeps every level twofold, so no band's spins are split.", "Coordinates of k are in the reciprocal axes of the conventional cell.", "The remaining notes are on the crystal's structure and ground state.", "The gap in r²SCAN+rVV10 is typically 20 to 30% too narrow, by our tests."], "structure": {"cell": {"a": 7.172, "b": 11.08, "c": 11.073, "alpha": 65.74, "beta": 74.04, "gamma": 73.32}, "sites": [["Ba", "2i", 0.147, 0.3574, 0.2654], ["H", "2i", 0.113, 0.8365, 0.463], ["H", "2i", 0.0923, 0.0685, 0.5227], ["H", "2i", 0.1261, 0.6642, 0.2165], ["H", "2i", 0.1543, 0.0226, 0.2162], ["H", "2i", 0.1674, 0.1928, 0.7897], ["H", "2i", 0.1855, 0.8527, 0.7334], ["H", "2i", 0.2108, 0.4513, 0.5163], ["H", "2i", 0.3078, 0.3529, 0.9181], ["H", "2i", 0.3013, 0.6228, 0.5379], ["H", "2i", 0.2506, 0.2975, 0.5422], ["H", "2i", 0.337, 0.4876, 0.662], ["H", "2i", 0.3507, 0.6284, 0.8425], ["H", "2i", 0.4461, 0.7813, 0.9723], ["H", "2i", 0.4862, 0.5028, 0.8141], ["H", "2i", 0.4853, 0.8434, 0.3911], ["C", "2i", 0.1465, 0.1216, 0.0042], ["C", "2i", 0.1962, 0.0116, 0.1188], ["C", "2i", 0.2047, 0.1074, 0.8789], ["C", "2i", 0.3019, 0.888, 0.1083], ["C", "2i", 0.3142, 0.9855, 0.8671], ["C", "2i", 0.3615, 0.8761, 0.9821], ["P", "2i", 0.0262, 0.2854, 0.012], ["P", "2i", 0.346, 0.7388, 0.2546], ["P", "2i", 0.4064, 0.9686, 0.7059], ["O", "2i", 0.0075, 0.1491, 0.4731], ["O", "2i", 0.0781, 0.6327, 0.1062], ["O", "2i", 0.0933, 0.7273, 0.8488], ["O", "2i", 0.1577, 0.6752, 0.2944], ["O", "2i", 0.2021, 0.3538, 0.9991], ["O", "2i", 0.2301, 0.3863, 0.4734], ["O", "2i", 0.2371, 0.5518, 0.609], ["O", "2i", 0.2405, 0.9335, 0.6656], ["O", "2i", 0.3462, 0.774, 0.3731], ["O", "2i", 0.4019, 0.1283, 0.2895], ["O", "2i", 0.4129, 0.1142, 0.5996], ["O", "2i", 0.4687, 0.3552, 0.785], ["O", "2i", 0.4884, 0.583, 0.8288]], "relaxed_in": "r²SCAN+rVV10", "starting_structure": "a measured one from the Crystallography Open Database"}, "values": {"r²SCAN_gap_without_the_coupling_eV": 4.04, "r²SCAN_gap_with_the_coupling_eV": 4.04, "valence_top_at": "near k = (0, 0.12, 0.5)", "conduction_bottom_at": "near k = (0, 0.5, 0.42)", "valence_spin_splitting_meV": 0, "valence_spin_splitting_coefficient_α_eV_Å": 0, "conduction_spin_splitting_meV": 0, "conduction_spin_splitting_coefficient_α_eV_Å": 0}, "ground_state": {"method": "r²SCAN+rVV10", "program": "dft", "energy_above_hull_meV_per_atom": 96, "magnetic_order": "none"}, "notes_on_the_results": {"notes": ["Without the coupling, neither edge is a threefold level that lies clear of the other bands, so no split-off energy is given."]}, "run_times": {"this_property": ["r²SCAN single point, 2 runs (76 atoms): 11 s (12 k-points) and 29 s (60 k-points) on 16 vCPUs (AMD EPYC).", "r²SCAN single point with band energies, 2 runs (76 atoms, 12 k-points): 23 s (bands at 29 k-points) and 48 s (bands at 83 k-points) on 16 vCPUs (AMD EPYC).", "r²SCAN+SOC single point with band energies (76 atoms, 12 k-points, with a search for the band edges over many further k-points): 64 s on 16 vCPUs (AMD EPYC).", "Together these used 47 vCPU-minutes."]}}